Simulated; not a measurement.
{"formula": "Pt5Sn", "space_group": "R32", "property": "optical response and colour of a metal", "method": {"name": "r²SCAN", "program": "dft", "known_error": "In our tests on 21 metals, its reflectance near 633 nm missed the measured one by 4 percentage points in the median, but by 19 to 28 in copper, TiN and AuAl₂, and in an earlier test by 38 in VN."}, "notes": ["The spectrum is that of independent particles, without local fields or spin–orbit coupling. The free electrons' damping isn't calculated, but taken as 0.1 eV. The transitions between bands are smeared by 0.1 eV, and their lifetimes, which would smooth peaks and dips, are left out.", "A reflectance is a flat surface's at normal incidence, and the colour is that of its mirror reflection in daylight. They and ε are means over polarisations. The film is free-standing and has that mean ε, and the sunlight is AM1.5G. The sphere is far smaller than the wavelength, and a value for a range is a mean over photon energy.", "The lowest plasmon is taken as the first energy at which ε₁ rises through zero with an ε₂ under 2, or under 5 if that zero is sharp. The strongest peak of energy loss can lie far higher. Over 8 eV ε₁ often grazes zero, so the plasmon can be many eV wide, and another zero could have counted. Its energy hasn't been tested against measurement."], "caution": "The crystal's structure or ground state is in some doubt; see the notes after the results.", "values": {"unscreened_plasma_energy_of_free_electrons_eV": 4.96, "least_unscreened_plasma_energy_over_polarisations_eV": 4.2, "polarisation_of_plasmon_and_onset": "across c", "lowest_plasmon_eV": 22.47, "interband_onset_eV": null, "reflectance_percent": {"450 nm": 54, "550 nm": 60, "633 nm": 64, "650 nm": 65}, "permittivity_at_633_nm": {"ε1": -9.6, "ε2": 21}, "interband_ε2": {"0.5 eV": 86, "0.75 eV": 61, "1 eV": 52, "1.25 eV": 39, "1.5 eV": 27, "2 eV": 20, "3 eV": 12, "5 eV": 6.9}, "plasmonic_quality_−ε1/ε2_at_633_nm": 0.46, "colour_CIELAB": {"L*": 82, "a*": 1, "b*": 6, "C*": 6}, "sunlight_absorbed_by_an_opaque_piece_percent": 34, "daylight_through_a_10_nm_film_percent": 24, "width_of_hyperbolic_range_eV": 0.0, "absorption_of_a_small_sphere_in_water_um2_per_um3": {"400 to 700 nm": 17, "700 to 1350 nm": 3.8}, "mean_interband_ε2_from_800_to_2500_nm": 51}, "structure": {"cell": {"a": 4.839, "c": 14.212}, "sites": [["Pt", "6c", 0, 0, 0.1674], ["Pt", "9d", 0.6695, 0, 0], ["Sn", "3b", 0, 0, 0.5]], "relaxed_in": "r²SCAN", "starting_structure": "a calculated one from the Alexandria database"}, "ground_state": {"method": "r²SCAN", "program": "dft", "energy_above_hull_meV_per_atom": 69, "magnetic_order": "none"}, "notes_on_the_results": {"notes": ["The free electrons' plasma energy is 4.96 eV (5.3 across c and 4.2 along c). The plasmon is given for light polarised across c, where the crystal conducts best. That polarisation's ε₁ first rises through zero at 4.91 eV, but with an ε₂ of 6.7 that is too damped to count as a plasmon. The lowest zero that is sharp, or has little loss, is the plasmon at 22.47 eV.", "Up to 8 eV, the mean ε₂ of the transitions between bands has a local peak of 7.8 at 6.8 eV. For light polarised across c, the ε₂ of the transitions between bands is already over 1 at 0.3 eV, the lowest energy that is looked at, so no onset is given. A clear window, in which it stays under 1 just above the plasmon, is looked for only where the plasmon lies under 5 eV.", "At 633 nm, depending on the polarisation, it reflects 66% across c and 61% along c, a contrast of 5 points.", "The absorption of a small sphere of it in water has no strong, clear peak between 0.5 and 5 eV, but rises to 57 μm² per μm³ by 5 eV. The sphere's plasmon needs ε₁ near −3.5 and a small ε₂.", "From 4.28 eV to 4.91 eV, ε₁ is negative for one polarisation and positive for another, and that is the widest of several such stretches. But to count as hyperbolic it has to be larger in size than ε₂ in both, and no such range is 0.05 eV wide. Within that stretch it comes nearest at 4.61 eV, where ε is −0.77 + 7.4i across c and 0.77 + 7.4i along c.", "The remaining notes are on the crystal's structure and ground state.", "Another structure of this formula, one from Alexandria in space group Cmmm, lies 40 meV per atom below the crystal."]}, "run_times": {"this_property": ["r²SCAN single point with independent-particle optics (6 atoms, 675 k-points, 109 bands, k·p interpolation between the k-points): 3.2 min on 4 vCPUs (Intel Xeon)."]}}